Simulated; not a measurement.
{"formula": "Rb2HfGe3O9", "space_group": "P6_3/m", "property": "relaxed structure and formation energy", "method": {"name": "r²SCAN", "program": "dft", "known_error": "On oxides and halides in our tests, it missed measured formation enthalpies by 0.07 eV per atom and volumes by 1% on average. Its competing phases and elements may have used any of our builds. Put on one zero, their energies agreed within 0.13 meV per atom in nine of ten, but about one magnetic run in fifty ended in another state."}, "notes": ["A learned potential took the relaxation's first steps, and DFT finished it. No distortion of lower symmetry was looked for, except any that an order of spins or orbitals brings, so the crystal may be unstable against one.", "The values with spin–orbit coupling rest on a further run, with no atom moved. All the others leave it out.", "The hull is built from a list of measured and predicted phases of these elements, in the same method. Most of those were relaxed by a learned potential and then loosely by DFT, which in a few left the potential's cell as it was.", "In our tests the cohesive energies of 22 transition metals missed by 0.4 eV per atom on average, and a compound carries its elements' errors in proportion.", "A label such as O1 counts that element's sites, in the structure's order.", "The formation energy is relative to bcc Rb, hcp Hf, diamond Ge and O₂ molecules.", "Our list of phases has no other structure of this formula, so none was compared.", "The gap in r²SCAN is typically 20 to 30% too narrow, by our tests."], "structure": {"cell": {"a": 7.193, "c": 10.639}, "sites": [["Rb", "4f", "1/3", "2/3", 0.057], ["Hf", "2b", 0, 0, 0], ["Ge", "6h", 0.3753, 0.1271, 0.25], ["O", "6h", 0.4807, 0.4081, 0.25], ["O", "12i", 0.0167, 0.7716, 0.6108]], "relaxed_in": "r²SCAN", "before_relaxation": {"source": "a guess, made by putting other elements into another crystal's structure, and relaxing or resizing it with learned potentials", "space_group": "P6_3/m", "cell": {"a": 7.196, "c": 10.632}, "sites": [["Rb", "4f", "1/3", "2/3", 0.0591], ["Hf", "2b", 0, 0, 0], ["Ge", "6h", 0.3752, 0.1275, 0.25], ["O", "6h", 0.4808, 0.4085, 0.25], ["O", "12i", 0.0162, 0.7715, 0.6109]]}}, "values": {"formation_energy_eV_per_atom": -2.332, "energy_above_hull_meV_per_atom": 0, "cohesive_energy_eV_per_atom": 5.34, "band_gap_eV": 4.41, "gap_is_direct": false, "least_direct_gap_eV": 4.56, "density_g_per_cm3": 4.96, "volume_Å3_per_atom": 15.89, "magnetic_order": "none", "formation_energy_with_spin_orbit_eV_per_atom": -2.331, "band_gap_with_spin_orbit_eV": 4.41, "least_direct_gap_with_spin_orbit_eV": 4.56, "dimensions_of_bonding": 3, "is_polar": false, "nearest_neighbours_Å": {"Ge–O": 1.72, "Hf–O": 2.07, "Rb–O": 2.94}, "neighbours": {"Rb": "12 O at 2.94 to 3.67 Å", "Hf": "6 O at 2.07 Å [HfO₆ octahedron]", "Ge": "4 O (2 at 1.72, 1 at 1.77 and 1 at 1.79 Å) [GeO₄ tetrahedron, angles 103 to 119°]", "O1": "2 Ge at 1.77 and 1.79 Å (131° apart) and 4 Rb (2 at 3.28 and 2 at 3.67 Å)", "O2": "1 Ge at 1.72 Å, 1 Hf at 2.07 Å (Ge–O–Hf 140°) and 2 Rb at 2.94 and 3.27 Å"}, "shortest_distances_of_other_pairs_Å": {"Ge–Ge": 3.23, "Hf–Ge": 3.57, "Rb–Ge": 3.76}, "lowest_mixture_of_other_formulas": [{"formula": "Rb2Ge4O9", "space_group": "P-3c1", "share_of_atoms": 0.5, "formation_energy_eV_per_atom": -1.915, "structure_is_from": "the Materials Project"}, {"formula": "Rb2Ge2O5", "space_group": "C2/c", "share_of_atoms": 0.3, "formation_energy_eV_per_atom": -1.907, "structure_is_from": "OQMD"}, {"formula": "HfO2", "space_group": "P2_1/c", "share_of_atoms": 0.2, "formation_energy_eV_per_atom": -3.802, "structure_is_from": "the Materials Project"}], "energy_above_that_mixture_meV_per_atom": -42}, "notes_on_the_results": {"notes": ["Through its 6 O, Hf shares corners with 6 Ge. Through its 4 O, Ge shares corners with 2 Hf and 2 Ge (Ge–O–Ge 131°). That count leaves out Rb.", "The relaxed crystal is itself among the listed phases, one built by analogy with a form of Rb₂HfSi₃O₉.", "No moments survive from a start with parallel spins.", "The band gap is indirect, from M to Γ. The least direct gap lies at Γ."]}, "run_times": {"relaxation_and_ground_state": ["The learned potential PET-MAD, first guess at the structure, which DFT may not use (30 atoms): 17 s on 4 vCPUs (AMD EPYC).", "r²SCAN single point, 2 runs (30 atoms): 13 s (108 k-points) and 23 s (48 k-points, spin-polarised) on 16 vCPUs (Intel Xeon).", "r²SCAN single point (30 atoms, 18 k-points): 19 s on 4 vCPUs (Intel Xeon).", "r²SCAN relaxation (30 atoms, 48 k-points, 5 steps): 11 s on 16 vCPUs (Intel Xeon).", "r²SCAN single point with band energies, 2 runs (30 atoms, 48 k-points): 18 s (bands at 10 k-points) and 25 s (bands at 25 k-points) on 16 vCPUs (Intel Xeon).", "r²SCAN+SOC single point with band energies (30 atoms, 18 k-points, bands at 8 k-points): 18 s on 16 vCPUs (AMD EPYC).", "Together these used 31 vCPU-minutes."]}}